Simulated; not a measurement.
{"formula": "Sr3Ce2UN6", "space_group": "C2/m", "property": "relaxed structure and formation energy", "method": {"name": "r²SCAN", "program": "dft", "known_error": "On compounds of Pa to Cm in our tests, with or without rVV10, it missed over 50 measured formation enthalpies by 0.07 to 0.08 eV per atom and 147 volumes by 2.2% on average. Its competing phases and elements may have used any of our builds. Put on one zero, their energies agreed within 0.13 meV per atom in nine of ten, but about one magnetic run in fifty ended in another state."}, "notes": ["A learned potential took the relaxation's first steps, and DFT finished it. No distortion of lower symmetry was looked for, except any that an order of spins or orbitals brings, so the crystal may be unstable against one.", "The values with spin–orbit coupling rest on a further run, with no atom moved and the spins started along c. All the others leave it out. With Pa to Cm we haven't tested the coupling's effect on the formation energy against measurement, and it can differ much between functionals and between programs.", "The hull is built from a list of measured and predicted phases of these elements, in the same method. Most of those were relaxed by a learned potential and then loosely by DFT, which in a few left the potential's cell as it was.", "In our tests the cohesive energies of Th to Cm missed by up to 1 eV per atom.", "The states at the Fermi level are averaged over about 0.1 eV.", "A label such as Sr1 counts that element's sites, in the structure's order.", "The formation energy is relative to fcc Sr (ferromagnetic in r²SCAN, unlike the real metal; the moments lower that metal by about 8 meV per Sr atom), fcc Ce, α-U and N₂ molecules.", "Our list of phases has no other structure of this formula, so none was compared.", "r²SCAN leaves the 4f electron of trivalent Ce at the Fermi level, which can make an insulator a metal. A partly filled 4f shell has several states in r²SCAN, and a calculation can end in one that is up to 0.1 eV per atom above the lowest.", "A partly filled 5f shell has several states in r²SCAN, and a calculation can end in one that is up to 0.1 eV per atom above the lowest, with another gap and another ranking of the magnetic orders. In our tests, r²SCAN's volumes for metals with moments on uranium ran from 4% too small to 7% too large. In our tests against measurement, r²SCAN bound U₂N₃ too strongly, by 0.12 to 0.15 eV per atom, though it had UN's formation energy right.", "The moments on uranium are the spins alone, without the orbital moment, which opposes the spin and is usually as large or larger. The real moments on uranium, and their order, may be quite different, and in many such metals they vanish.", "Uranium has no stable isotope, so this crystal is radioactive.", "DFT can miss strong correlation in the 5f bands of uranium, so the real states at the Fermi level may be quite different.", "r²SCAN can give a metal moments that are too large, or that the real one lacks, and can choose the wrong order.", "The moment on Ce is the spin alone, without the orbital moment, which opposes the spin and is usually larger."], "caution": "Some of these results are doubtful; see the notes after them.", "values": {"formation_energy_eV_per_atom": -1.453, "energy_above_hull_meV_per_atom": 0, "cohesive_energy_eV_per_atom": 5.41, "band_gap_eV": 0.0, "states_at_fermi_level_per_eV_per_atom": 0.66, "unenhanced_sommerfeld_coefficient_mJ_per_K2_per_mol_of_atoms": 1.54, "density_g_per_cm3": 7.03, "volume_Å3_per_atom": 17.04, "magnetic_order": "ferrimagnetic", "kind_of_order_is_decided_in_this_method": false, "net_moment_μB_per_formula_unit": 0.0, "formation_energy_with_spin_orbit_eV_per_atom": -1.467, "band_gap_with_spin_orbit_eV": 0.0, "states_at_fermi_level_with_spin_orbit_per_eV_per_atom": 0.66, "dimensions_of_bonding": 3, "is_polar": false, "nearest_neighbours_Å": {"U–N": 2.31, "Ce–N": 2.49, "Sr–N": 2.68}, "neighbours": {"Sr1": "6 N (4 at 2.69 and 2 at 2.84 Å) [SrN₆ octahedron, angles 78 to 102°]", "Sr2": "6 N (2 at 2.68, 2 at 2.69 and 2 at 2.85 Å) [SrN₆ octahedron, angles 78 to 99°]", "Ce": "6 N at 2.49 Å, 3 Ce at 3.63 Å and 3 U at 3.63 Å [CeN₆ octahedron, angles 78 to 98°]", "U": "6 N at 2.31 Å and 6 Ce at 3.63 Å [UN₆ octahedron, angles 86 to 94°]", "N1": "1 U at 2.31 Å, 2 Ce at 2.49 Å and 3 Sr (2 at 2.68 and 1 at 2.84 Å)", "N2": "1 U at 2.31 Å, 2 Ce at 2.49 Å and 3 Sr (2 at 2.69 and 1 at 2.85 Å)"}, "shortest_distances_of_other_pairs_Å": {"Sr–Sr": 3.6, "Sr–U": 3.65, "Sr–Ce": 3.65}, "lowest_mixture_of_other_formulas": [{"formula": "Sr2UN3", "space_group": "Fddd", "share_of_atoms": 0.5, "formation_energy_eV_per_atom": -1.387, "structure_is_by_analogy": true}, {"formula": "SrCeN2", "space_group": "R-3m", "share_of_atoms": 0.333, "formation_energy_eV_per_atom": -1.399, "structure_is_from": "the Materials Project"}, {"formula": "CeN", "space_group": "Fm-3m", "share_of_atoms": 0.167, "formation_energy_eV_per_atom": -1.7, "structure_is_from": "the Materials Project"}], "energy_above_that_mixture_meV_per_atom": -9}, "structure": {"cell": {"a": 6.281, "b": 10.88, "c": 6.34, "beta": 109.3}, "sites": [["Sr", "2a", 0, 0, 0], ["Sr", "4g", 0, 0.3345, 0], ["Ce", "4h", 0, 0.1667, 0.5], ["U", "2d", 0, 0.5, 0.5], ["N", "4i", 0.2559, 0, 0.7043], ["N", "8j", 0.2245, 0.344, 0.7054]], "relaxed_in": "r²SCAN", "before_relaxation": {"source": "a calculated one from the Alexandria database", "space_group": "C2/m", "cell": {"a": 6.279, "b": 10.878, "c": 6.347, "beta": 109.27}, "sites": [["Sr", "2a", 0, 0, 0], ["Sr", "4g", 0, 0.3339, 0], ["Ce", "4h", 0, 0.1667, 0.5], ["U", "2d", 0, 0.5, 0.5], ["N", "4i", 0.2573, 0, 0.7002], ["N", "8j", 0.2222, 0.345, 0.7012]]}}, "notes_on_the_results": {"notes": ["Through its 6 N, each Sr shares edges with 6 Sr, 4 Ce and 2 U, and corners with 4 Ce and 2 U. Through its 6 N, Ce shares edges with 6 Sr, 3 Ce and 3 U, and corners with 6 Sr. Through its 6 N, U shares edges with 6 Sr and 6 Ce, and corners with 6 Sr.", "The magnetic order is undecided, since the lowest states are too close to rank with confidence."]}, "run_times": {"relaxation_and_ground_state": ["The learned potential PET-OMat, first guess at the structure, which DFT may not use (12 atoms): 13 s on 4 vCPUs (AMD EPYC).", "r²SCAN single point, 2 runs (12 atoms): 20 s (180 k-points, light settings) and 22 s (60 k-points, spin-polarised) on 4 vCPUs (Intel Xeon).", "r²SCAN single point, 18 runs (spin-polarised): from 7 s (12 atoms, 180 k-points, light settings) to 49 s (24 atoms, 96 k-points, light settings) on 16 vCPUs, summing to 6.8 min.", "r²SCAN relaxation (12 atoms, 192 k-points, spin-polarised, 6 steps): 3.7 min on 16 vCPUs (Intel Xeon).", "r²SCAN single point with band energies, 2 runs (12 atoms, 8×8×8 k-mesh, spin-polarised): 19 s (bands at 10 k-points) and 35 s (bands at 306 k-points) on 16 vCPUs (AMD EPYC).", "r²SCAN single point with density of states (12 atoms, 100 k-points, 800-point k-mesh for the density of states, spin-polarised): 13 s on 16 vCPUs (AMD EPYC).", "r²SCAN+SOC single point with density of states (12 atoms, 100 k-points, 800-point k-mesh for the density of states): 40 s on 16 vCPUs (AMD EPYC).", "Together these used 3.4 vCPU-hours."]}}